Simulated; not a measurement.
{"material": "amorphous Sn₇₃Si₂₇ oxide", "family": "amorphous oxide semiconductors", "design": {"base": "Sn", "second": "Si", "second_percent": 27, "third": null, "third_percent": 0, "fourth": null, "fourth_percent": 0}, "nominal_atomic_percent": {"O": 66.67, "Si": 9.0, "Sn": 24.33}, "method": "One cell of this glass, which learned potentials quenched from the melt and DFT then relaxed. One cell's values scatter about the glass's. Springs kept the hot anions from pairing. So fast a quench leaves more disorder than a real glass has, and the composition may really crystallise or unmix. VASP then calculated the cells in r²SCAN+rVV10 at one k-point, without spin. A cell counts as relaxed if no force is over 0.15 eV/Å. A learned potential proposes how the ions follow a strain or a field, and directions in which it slides are pinned. That can leave one cell's modulus a fifth too high. The moduli are Voigt's averages, an upper bound. Neighbours are counted within 1.32 times the cation's usual distance to its three nearest anions, and their means are over the cations. The mean bond length averages each kind of bond's median. The formation energy is from the elements' crystals and molecules, whose runs had their own cutoff and k-meshes, with no correction. The electrons' responses are plain r²SCAN's. ε∞ is from our DFT code, by perturbation theory on a 3×3×3 mesh, with the cells as VASP had relaxed them. The ions' part of κ is VASP's, with Born charges from a finite field at one k-point. The spectrum is VASP's, of independent electrons on a 3×3×3 mesh, with the empty bands raised by HSE06's shift. Tauc's line is fitted where α is 30,000 to 200,000 per cm, and no gap is given where it ends well below the cells' lowest transitions. The index is at 633 nm, from our DFT code's ε∞, with that spectrum's dispersion.", "check_against_measurements": {"summary": "Against measurements on dense films and bulk glasses of oxides and oxynitrides, this method's mean error, and its root-mean-square error in a change, were: density 1% low and 5% (45 cases); Young's modulus 18% low and 21% (29 cases); index 1% high and 3% (34 cases); dielectric constant κ 3% low and 37% (76 cases); Tauc gap 13% low and 23% (31 cases, and 1 with no value). Over amorphous materials of all sorts, they were 1% high and 2% for 50 bond lengths, and 1% high and 13% for 53 coordination numbers. No formation energy or thermal conductivity was compared. Those cases had ε∞ from VASP's finite field at one k-point, so the index and κ with our DFT code's ε∞ haven't been compared with measurements.", "properties": {"density": {"bar": "met", "least_change_taken_as_resolved": "12%"}, "Young's modulus": {"bar": "missed, with an error in a change of 21% (23% among films), against a bar of 11% and 64% for predicting no change", "least_change_taken_as_resolved": "26%"}, "refractive index": {"bar": "missed, with an error in a change of 4.1% among films, against a bar of 3.5% and 19% for predicting no change", "least_change_taken_as_resolved": "7%"}, "dielectric constant κ": {"bar": "missed, with an error in a change of 37% (45% among films), against a bar of 15% and 90% for predicting no change", "least_change_taken_as_resolved": "57%"}, "mean bond length": {"bar": "missed, with an error in a change of 2.7% among films, against a bar of 2% and 22% for predicting no change", "least_change_taken_as_resolved": "4%"}, "mean coordination number": {"bar": "missed, with an error in a change of 13% (15% among films), against a bar of 10% and 69% for predicting no change", "least_change_taken_as_resolved": "17%"}}}, "atoms_in_the_cell": {"O": 66, "Si": 9, "Sn": 24}, "density_g_per_cm3": 5.469, "youngs_modulus_gpa": 105.428, "mean_coordination": 5.273, "mean_bond_length_angstrom": 1.97, "formation_energy_ev_per_atom": -2.035, "static_dielectric_constant": 11.615, "refractive_index": 1.947, "bulk_modulus_gpa": 83.676, "shear_modulus_gpa": 40.863, "electronic_dielectric_constant": 3.66, "hse06_gap_between_levels_at_gamma_ev": 2.967, "failures": [], "structure_from_the_learned_potential": {"cubic_cell_side_angstrom": 10.845, "positions_angstrom": {"O": [[9.708, 7.274, 9.227], [8.232, 7.355, 0.394], [2.976, 1.138, 0.697], [3.125, 6.452, 1.362], [10.318, 5.743, 1.714], [2.706, 8.259, 7.772], [2.678, 1.131, 3.371], [7.879, 4.669, 0.974], [0.055, 1.931, 3.56], [0.075, 9.341, 7.465], [5.504, 5.577, 0.114], [3.619, 3.695, 4.312], [10.428, 4.39, 9.838], [5.551, 8.244, 2.044], [1.737, 6.354, 9.35], [8.2, 2.507, 9.695], [3.267, 6.682, 3.845], [7.684, 5.276, 9.231], [0.97, 8.687, 10.563], [5.849, 10.418, 0.117], [7.268, 1.951, 7.02], [0.693, 4.371, 4.592], [4.888, 8.156, 5.793], [8.047, 9.933, 7.937], [0.856, 3.534, 7.353], [5.165, 3.496, 9.146], [9.214, 10.057, 10.512], [10.673, 6.771, 6.711], [2.155, 10.731, 8.512], [5.766, 2.136, 0.183], [8.108, 6.682, 2.854], [10.369, 6.955, 4.122], [9.101, 4.116, 3.884], [3.638, 10.286, 6.374], [7.978, 5.873, 5.361], [5.059, 0.804, 4.971], [5.621, 0.722, 2.442], [1.731, 3.705, 2.166], [3.614, 3.412, 7.212], [4.347, 5.893, 8.368], [3.948, 9.636, 3.964], [5.926, 4.627, 6.783], [10.171, 1.623, 6.276], [0.25, 0.005, 1.208], [6.503, 9.979, 5.822], [1.766, 8.638, 5.162], [4.671, 9.939, 8.691], [6.398, 2.953, 4.098], [1.99, 1.525, 5.946], [8.734, 8.933, 5.442], [2.104, 2.461, 9.345], [8.595, 0.83, 4.301], [3.931, 8.363, 10.636], [10.347, 1.438, 8.914], [5.662, 5.519, 2.899], [2.94, 4.484, 10.485], [0.158, 10.497, 4.697], [6.351, 8.19, 9.791], [4.298, 3.357, 1.793], [10.273, 8.392, 1.954], [10.561, 2.52, 1.035], [9.071, 4.33, 7.053], [1.946, 9.184, 2.175], [7.896, 1.098, 1.238], [7.348, 7.642, 7.374], [2.375, 5.622, 6.396]], "Si": [[10.125, 1.071, 4.724], [6.338, 0.82, 1.02], [7.673, 9.062, 6.635], [9.71, 7.031, 2.62], [0.629, 9.229, 1.175], [3.277, 9.789, 7.913], [4.907, 9.772, 5.346], [5.191, 9.249, 10.075], [4.705, 4.403, 7.824]], "Sn": [[0.728, 7.973, 8.714], [3.14, 7.267, 5.843], [1.412, 1.55, 1.818], [10.034, 5.327, 5.499], [1.394, 4.373, 9.136], [8.982, 2.45, 7.803], [2.24, 3.708, 5.796], [6.961, 1.316, 5.232], [6.757, 3.836, 10.378], [1.188, 1.448, 7.819], [7.224, 4.808, 3.828], [4.545, 2.07, 3.376], [9.262, 5.739, 10.592], [8.253, 8.704, 9.54], [3.723, 6.37, 10.218], [3.454, 4.955, 2.68], [3.629, 8.177, 2.423], [7.482, 5.691, 7.3], [10.631, 8.519, 5.656], [10.652, 3.868, 2.657], [3.777, 2.659, 10.619], [6.595, 6.699, 1.4], [9.437, 1.127, 10.84], [2.215, 10.623, 4.765]]}}, "structure_relaxed_by_dft": {"cubic_cell_side_angstrom": 10.808, "positions_angstrom": {"O": [[9.682, 7.252, 9.192], [8.218, 7.331, 0.408], [2.973, 1.122, 0.682], [3.105, 6.441, 1.35], [10.283, 5.736, 1.707], [2.71, 8.223, 7.761], [2.67, 1.129, 3.35], [7.868, 4.632, 0.982], [0.056, 1.926, 3.54], [0.096, 9.353, 7.424], [5.482, 5.558, 0.11], [3.606, 3.683, 4.3], [10.391, 4.365, 9.792], [5.518, 8.231, 2.029], [1.724, 6.334, 9.305], [8.164, 2.488, 9.656], [3.253, 6.658, 3.84], [7.658, 5.254, 9.202], [0.972, 8.654, 10.539], [5.849, 10.376, 0.121], [7.229, 1.944, 6.996], [0.691, 4.363, 4.569], [4.883, 8.123, 5.787], [8.023, 9.923, 7.92], [0.828, 3.504, 7.32], [5.155, 3.474, 9.104], [9.187, 10.013, 10.489], [10.639, 6.76, 6.711], [2.169, 10.684, 8.523], [5.752, 2.118, 0.187], [8.068, 6.668, 2.852], [10.338, 6.933, 4.112], [9.061, 4.098, 3.872], [3.618, 10.248, 6.353], [7.952, 5.879, 5.345], [5.025, 0.813, 4.97], [5.608, 0.708, 2.451], [1.729, 3.708, 2.154], [3.588, 3.381, 7.188], [4.344, 5.877, 8.32], [3.942, 9.602, 3.944], [5.9, 4.609, 6.728], [10.113, 1.591, 6.242], [0.244, 0.029, 1.196], [6.484, 9.95, 5.798], [1.773, 8.593, 5.155], [4.699, 9.902, 8.645], [6.38, 2.957, 4.083], [1.972, 1.493, 5.925], [8.707, 8.896, 5.426], [2.086, 2.44, 9.32], [8.547, 0.814, 4.255], [3.897, 8.351, 10.587], [10.307, 1.399, 8.886], [5.633, 5.507, 2.884], [2.933, 4.47, 10.437], [0.153, 10.443, 4.645], [6.326, 8.132, 9.783], [4.282, 3.347, 1.775], [10.223, 8.393, 1.965], [10.523, 2.535, 1.02], [9.03, 4.305, 7.024], [1.926, 9.188, 2.193], [7.889, 1.098, 1.253], [7.325, 7.624, 7.377], [2.347, 5.581, 6.389]], "Si": [[10.078, 1.051, 4.686], [6.332, 0.809, 1.032], [7.647, 9.041, 6.62], [9.668, 7.024, 2.614], [0.611, 9.216, 1.178], [3.288, 9.752, 7.896], [4.892, 9.746, 5.33], [5.178, 9.216, 10.045], [4.687, 4.375, 7.781]], "Sn": [[0.726, 7.97, 8.681], [3.143, 7.219, 5.848], [1.416, 1.563, 1.804], [10.008, 5.313, 5.495], [1.391, 4.356, 9.086], [8.952, 2.425, 7.772], [2.218, 3.666, 5.766], [6.932, 1.314, 5.207], [6.737, 3.815, 10.352], [1.182, 1.41, 7.802], [7.2, 4.809, 3.815], [4.531, 2.068, 3.364], [9.237, 5.716, 10.555], [8.222, 8.67, 9.506], [3.701, 6.357, 10.168], [3.442, 4.944, 2.667], [3.6, 8.157, 2.417], [7.447, 5.672, 7.275], [10.602, 8.494, 5.625], [10.609, 3.859, 2.644], [3.77, 2.648, 10.571], [6.565, 6.693, 1.387], [9.415, 1.124, 10.806], [2.207, 10.576, 4.731]]}}, "run_times": ["r²SCAN response to a field in our DFT code, 4 runs (99 to 102 atoms): 30 to 35 s each on one H100."]}